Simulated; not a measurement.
{"formula": "Rb2LiVO4", "space_group": "Cmc2_1", "property": "orbital make-up of the electronic states", "method": {"name": "r²SCAN, with Löwdin's projections of the states", "program": "our DFT code", "known_error": "In our tests on 61 crystals, our DFT code and VASP agreed within 0.05 eV on a centre and 1 point on a share nine times in ten, but another choice of orbitals often changes a share by 10 to 60% of itself, and typically moves a centre by 0.1 eV, or by 0.3 for an early metal's d and 0.7 for a metal's p."}, "notes": ["Our DFT code projects the states on free atoms' orbitals, made orthogonal by Löwdin's method, and our own script averages over energy, so counts and shares are approximate.", "A shell's centre is the mean energy of the middle 80% of its filled states, over all its element's atoms, and its marks are the means around their 10% and 90% points. Its count includes its share of the bonds, so a formally empty shell has one too.", "What a shell has below the lowest energy that is counted, as in the 2s bands of N, O and F, is left out, so its count can be short.", "Energies are from the valence-band top, and states are counted down to −12 eV, or −17 for Rb 4p. A shell may have gaps between its marks, so its centre is a mean and needn't be a level. Weight in a distant band can pull a mark far out, and the centre too.", "The shares of the highest filled and the lowest empty state are means over any states that are degenerate with them. Those within 0.3 eV can differ, since a flatter band nearby can outweigh that state.", "The rest of the states lies in shells that aren't named, such as most elements' outer s, or in no orbital, as between the atoms. Most metals' empty p shells aren't projected on, so their neighbours' counts and shares take in part of that weight.", "These states are calculated without spin–orbit coupling, which would split Rb 4p.", "The remaining notes are on the crystal's structure and ground state.", "In a chromate or an alkali metal's vanadate, the gap in r²SCAN can be too wide, as four were by 15 to 23% in our tests."], "structure": {"cell": {"a": 5.859, "b": 11.684, "c": 7.878}, "sites": [["Rb", "4a", 0, 0.062, 0], ["Rb", "4a", 0, 0.3952, 0.1402], ["Li", "4a", 0, 0.2012, 0.4188], ["V", "4a", 0, 0.3091, 0.7008], ["O", "4a", 0, 0.1638, 0.6674], ["O", "4a", 0, 0.3656, 0.5002], ["O", "8b", 0.2385, 0.3535, 0.8074]], "relaxed_in": "r²SCAN", "starting_structure": "a measured one from the Crystallography Open Database"}, "values": {"filled_shells": {"Rb 4p": {"electrons_per_atom": 6.0, "centre_eV": -8.99, "lower_mark_eV": -9.3, "upper_mark_eV": -8.8}, "V 3d": {"electrons_per_atom": 3.0, "centre_eV": -2.55, "lower_mark_eV": -2.9, "upper_mark_eV": -2.2}, "O 2p": {"electrons_per_atom": 5.0, "centre_eV": -1.47, "lower_mark_eV": -2.7, "upper_mark_eV": -0.2}}, "shares_within_0.3_eV_of_the_valence_band_top_percent": {"O 2p": 98, "the rest": 2}, "shares_within_0.3_eV_of_the_conduction_band_bottom_percent": {"V 3d": 67, "O 2p": 27, "the rest": 6}, "shares_of_the_highest_filled_state_percent": {"O 2p": 99, "the rest": 1}, "shares_of_the_lowest_empty_state_percent": {"V 3d": 67, "O 2p": 23, "the rest": 11}}, "ground_state": {"method": "r²SCAN", "program": "our DFT code", "energy_above_hull_meV_per_atom": 0, "magnetic_order": "none"}, "notes_on_the_results": {"notes": ["The highest energy at which Rb 4p holds most of the states is −8.68 eV, and the next band begins 5.65 eV above that."]}, "run_times": {"this_property": ["Our DFT code, r²SCAN single point with density of states (16 atoms, 100 k-points, 847-point k-mesh for the density of states): 41 s on 16 vCPUs (AMD EPYC)."]}}